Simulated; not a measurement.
{"material": "amorphous SiO₂/largely crystalline HfO₂ with an oxide layer of 75% Gd and 25% Dy", "family": "dipole layers between amorphous silica and largely crystalline hafnia", "design": {"dopant": "Dy", "codopant": "Gd", "share": 75}, "added_cations_1e14_per_cm2": {"Dy": 1.81, "Gd": 5.44}, "method": "Learned potentials made this structure. NEP89 quenched the two films, and PET-MAD relaxed them, and then, with every mass set to 25 u, melted the middle of the stack at 5000 K, held it at 3200 K for 4.5 ps, cooled it to 1400 K in 9 ps and then to 100 K, and relaxed it. r²SCAN in VASP at 420 eV (PAW, Γ point, dipole correction) then relaxed it for up to 12 steps, towards 0.12 eV/Å. Atoms tagged 0 stayed where the potentials put them, and those tagged 2 moved as one body. A threshold shift is the vacuum step of a blank, which is the same stack with a layer of HfO₂, less this stack's. The learned potential is poor for open 4f shells, so it melted Y in place of Dy, and only the DFT relaxation tells the two apart. There Dy is trivalent, with its 4f electrons held in the core, so their levels are left out of the gap. The learned potential is poor for open 4f shells, so it melted Y in place of Gd, and only the DFT relaxation tells the two apart. There Gd is trivalent, with its 4f electrons held in the core, so their levels are left out of the gap. Our DFT code has no PAW file of Eu, Gd or Yb with 4f in the core, so VASP calculated these cells. The undoped ones are our DFT code's.", "check_against_measurements": "This method missed its check: for six elements, differences between mean shifts were 0.32 V off, where 0.25 was allowed and predicting no change gives 0.44. That supports a large change's direction, and not its size. The other quantities are unchecked. Measured with Dy alone, in other stacks: about −0.25 V from a 1 nm cap, of which an unknown share reached the interface (Van Elshocht et al., Journal of Vacuum Science and Technology B 27, 209, 2009). Measured with Gd alone, in other stacks: about −0.35 V from a cap of unknown dose, though +0.11 V without the gate's silicon overlayer (Caraveo-Frescas et al., Applied Physics Letters, 2012).", "limits": "There is no silicon channel, gate metal or fixed charge, and the layer was put at the interface by hand. The potentials have no explicit long-range electrostatics. PET-MAD's energies favour large dipoles more than r²SCAN's do, so it probably exaggerates differences between layers. The slab's free faces can set its gap. The melt's height is fixed by an assumed volume for each oxide, which the added thickness mostly repeats.", "note": "This is one small glass. Its step scatters from glass to glass by 0.6 to 1.2 V, depending on the layer, so only the mean of many is a prediction. A state's shares are of its weight inside VASP's PAW spheres, and another division would give other shares.", "caution": "Some of these results are doubtful; see the notes after them.", "zero_of_the_shifts": "The blank only adds HfO₂ to HfO₂, which should shift nothing, yet its vacuum step lies 0.26 ± 0.05 V from that of the stack with no layer, for an unknown cause. So the zero of these shifts is unsure by about that much, and those from the blank were mostly more negative than the measured ones.", "threshold_shift_of_all_cells_V": {"mean": -0.475, "standard_error": 0.069, "cells": 128, "mean_from_the_stack_with_no_layer": -0.21}, "r2SCAN": {"vacuum_step_hafnia_less_silica_eV": -1.35, "slab_gap_eV": 4.136, "highest_filled_state_shares": {"Si": 0.0, "O": 0.92, "Hf": 0.05, "Dy": 0.01, "Gd": 0.01}, "lowest_empty_state_shares": {"Si": 0.0, "O": 0.14, "Hf": 0.86, "Dy": 0.0, "Gd": 0.0}, "threshold_shift_V": -0.733, "largest_force_left_eV_per_angstrom": 0.168, "dopants": {"Dy": {"effective_coordination_number": 5.49, "oxygen_bond_angstrom": 2.32, "share_of_its_oxygens_on_Si": 0.45, "share_of_its_oxygens_on_Hf": 0.36}, "Gd": {"effective_coordination_number": 5.28, "oxygen_bond_angstrom": 2.304, "share_of_its_oxygens_on_Si": 0.64, "share_of_its_oxygens_on_Hf": 0.32}}, "Si_O_Si_bridges": 41, "oxygens_on_one_Si": 14, "O_O_bonds": 0}, "structure_from_the_learned_potentials": {"cell_angstrom": [10.5, 10.5, 29.0], "elements": "Si Si Si O O Si O Si O O O O O Si O Si O Si O O O Si O O Si O O O O O Si Si Si O Si Si O Si O O O O Si O Si O O O O O Si Si O O O Si Si O O O Si O O Si O O O O O O O O Hf O O O Hf O O O O O O O O O O O Hf Hf O O O O Hf O Hf Hf Hf Hf Hf O O O O Hf O Hf O Hf Hf O O O O Hf O O Hf O Hf Hf Hf O O Hf Hf O Hf Hf O O O O Hf O O O O O O O O O O Dy Gd Dy O Gd Gd O O O O O O O O Gd O O Gd Gd", "tags": "10000010011110101010001000001111110011000001101000111111111011110110100012221221221222211111122111212121121212221121112221122111221221211122122111111111111111111111", "positions_angstrom": [[3.977, 7.623, 11.452], [4.351, 6.326, 8.693], [2.448, 8.462, 7.844], [2.838, 4.144, 6.004], [7.627, 9.33, 5.146], [5.653, 1.527, 7.594], [5.229, 0.625, 8.894], [7.677, 0.293, 5.841], [6.146, 0.677, 6.274], [1.461, 6.001, 9.691], [5.07, 7.04, 12.485], [4.033, 6.422, 10.283], [2.532, 7.733, 12.216], [7.079, 5.138, 5.946], [7.648, 0.638, 12.049], [1.261, 4.443, 6.254], [9.888, 4.637, 10.133], [0.442, 7.311, 6.195], [4.232, 9.091, 10.65], [1.574, 8.473, 6.461], [0.241, 3.421, 5.453], [9.214, 2.897, 5.769], [2.709, 6.828, 14.755], [8.537, 1.519, 5.11], [8.112, 7.9, 5.776], [5.745, 7.101, 8.535], [7.882, 7.853, 7.397], [10.353, 6.924, 7.646], [1.838, 9.278, 14.284], [9.564, 2.354, 12.072], [0.467, 7.19, 9.18], [8.264, 1.914, 11.163], [9.031, 5.915, 10.738], [0.385, 6.988, 13.858], [7.291, 6.694, 8.386], [4.309, 4.074, 6.683], [8.014, 2.102, 14.209], [7.593, 0.526, 13.676], [3.362, 9.729, 8.192], [4.557, 2.524, 6.995], [8.149, 4.062, 5.385], [8.451, 0.153, 7.259], [8.473, 1.536, 8.127], [9.842, 7.278, 10.333], [3.996, 10.316, 9.571], [7.405, 5.312, 7.538], [1.385, 8.496, 9.082], [3.285, 7.091, 7.758], [7.002, 2.208, 8.197], [9.685, 7.836, 5.342], [2.832, 2.413, 10.953], [1.832, 7.76, 13.731], [7.652, 6.192, 9.875], [1.796, 3.335, 10.126], [3.307, 4.54, 13.6], [9.531, 2.669, 13.664], [0.956, 2.002, 15.828], [8.848, 1.37, 9.709], [0.222, 1.783, 14.346], [4.376, 4.826, 8.117], [3.704, 3.088, 13.076], [8.368, 5.774, 12.178], [2.388, 2.215, 12.525], [0.894, 4.502, 9.475], [0.984, 4.418, 7.874], [3.078, 0.991, 10.244], [2.148, 0.922, 15.896], [9.368, 2.627, 7.367], [6.191, 10.469, 14.283], [7.318, 6.586, 5.212], [1.026, 5.926, 5.616], [5.529, 4.662, 5.757], [1.393, 9.698, 19.616], [3.929, 6.454, 22.067], [6.416, 1.208, 23.826], [3.929, 9.954, 22.069], [6.796, 2.92, 19.786], [6.459, 6.455, 21.87], [1.212, 6.45, 21.891], [5.267, 4.68, 20.183], [6.415, 4.706, 23.824], [3.617, 1.2, 23.887], [5.382, 1.224, 20.151], [8.856, 8.202, 23.89], [1.171, 4.701, 23.847], [6.416, 8.211, 23.82], [9.186, 2.947, 22.075], [7.234, 3.14, 11.098], [6.901, 9.96, 19.82], [4.24, 8.438, 18.274], [4.963, 6.505, 18.332], [7.789, 4.702, 19.743], [6.762, 7.32, 15.004], [6.458, 9.961, 21.866], [2.468, 6.452, 23.47], [7.85, 8.182, 19.955], [1.129, 6.41, 19.76], [8.867, 4.71, 17.979], [10.303, 1.199, 22.37], [9.357, 1.309, 18.479], [7.709, 9.952, 23.454], [2.476, 7.874, 19.261], [1.213, 9.952, 21.889], [4.593, 4.677, 16.338], [4.503, 8.696, 16.27], [2.468, 2.95, 23.47], [7.772, 6.574, 18.073], [10.3, 4.699, 22.373], [5.303, 8.266, 20.186], [7.709, 6.452, 23.457], [2.468, 9.952, 23.471], [9.185, 9.95, 22.073], [0.035, 8.185, 20.219], [3.112, 10.233, 18.727], [6.46, 2.95, 21.867], [1.318, 3.167, 19.705], [5.54, 3.049, 18.194], [0.433, 1.137, 19.96], [7.708, 2.949, 23.456], [3.616, 8.202, 23.886], [5.047, 4.704, 22.351], [4.197, 4.565, 18.307], [6.556, 6.496, 19.709], [1.213, 2.946, 21.888], [3.931, 2.953, 22.071], [9.216, 8.079, 18.32], [4.42, 1.228, 18.284], [10.377, 3.214, 18.4], [5.046, 8.205, 22.349], [5.048, 1.204, 22.35], [5.698, 9.9, 18.217], [1.172, 8.203, 23.847], [8.855, 4.699, 23.888], [6.342, 4.758, 13.917], [10.302, 8.202, 22.372], [8.08, 4.604, 16.19], [0.13, 4.722, 20.379], [3.008, 2.621, 18.718], [1.172, 1.203, 23.847], [8.858, 1.198, 23.889], [7.984, 2.699, 18.053], [9.186, 6.451, 22.078], [3.615, 4.703, 23.885], [7.998, 1.214, 20.129], [0.363, 9.462, 17.979], [8.369, 5.994, 14.46], [4.853, 6.33, 14.736], [6.14, 3.189, 15.661], [10.252, 1.234, 16.678], [1.403, 5.002, 14.548], [6.23, 4.892, 11.779], [4.219, 3.262, 11.442], [1.333, 3.526, 16.088], [8.274, 10.037, 18.147], [2.407, 4.974, 19.203], [10.355, 6.288, 18.2], [9.842, 4.209, 14.001], [4.625, 2.233, 14.041], [8.649, 10.071, 14.459], [3.928, 0.117, 14.918], [5.018, 1.265, 16.425], [9.115, 8.201, 16.315], [6.994, 9.148, 15.972], [0.048, 9.735, 15.572]]}, "structure_after_r2SCAN": {"cell_angstrom": [10.5, 10.5, 29.0], "elements": "Si Si Si O O Si O Si O O O O O Si O Si O Si O O O Si O O Si O O O O O Si Si Si O Si Si O Si O O O O Si O Si O O O O O Si Si O O O Si Si O O O Si O O Si O O O O O O O O Hf O O O Hf O O O O O O O O O O O Hf Hf O O O O Hf O Hf Hf Hf Hf Hf O O O O Hf O Hf O Hf Hf O O O O Hf O O Hf O Hf Hf Hf O O Hf Hf O Hf Hf O O O O Hf O O O O O O O O O O Dy Gd Dy O Gd Gd O O O O O O O O Gd O O Gd Gd", "tags": "10000010011110101010001000001111110011000001101000111111111011110110100012221221221222211111122111212121121212221121112221122111221221211122122111111111111111111111", "positions_angstrom": [[4.178, 7.65, 11.407], [4.351, 6.326, 8.693], [2.448, 8.462, 7.844], [2.838, 4.144, 6.004], [7.627, 9.33, 5.146], [5.653, 1.527, 7.594], [5.198, 0.668, 8.9], [7.677, 0.293, 5.841], [6.146, 0.677, 6.274], [1.507, 6.022, 9.676], [5.345, 7.201, 12.42], [4.117, 6.408, 10.297], [2.725, 7.709, 12.136], [7.079, 5.138, 5.946], [7.822, 0.704, 11.994], [1.261, 4.443, 6.254], [9.936, 4.677, 10.117], [0.442, 7.311, 6.195], [4.358, 9.104, 10.588], [1.574, 8.473, 6.461], [0.241, 3.421, 5.453], [9.214, 2.897, 5.769], [3.093, 6.729, 14.567], [8.537, 1.519, 5.11], [8.112, 7.9, 5.776], [5.745, 7.101, 8.535], [7.882, 7.853, 7.397], [10.353, 6.924, 7.646], [2.29, 9.24, 14.255], [9.819, 2.326, 11.903], [0.495, 7.207, 9.163], [8.418, 1.978, 11.112], [9.095, 5.968, 10.708], [0.722, 6.947, 13.769], [7.291, 6.694, 8.386], [4.309, 4.074, 6.683], [8.394, 2.17, 14.11], [7.958, 0.585, 13.605], [3.362, 9.729, 8.192], [4.557, 2.524, 6.995], [8.149, 4.062, 5.385], [8.451, 0.153, 7.259], [8.473, 1.536, 8.127], [9.888, 7.332, 10.313], [3.991, 10.322, 9.561], [7.405, 5.312, 7.538], [1.394, 8.519, 9.077], [3.285, 7.091, 7.758], [7.002, 2.208, 8.197], [9.685, 7.836, 5.342], [2.903, 2.409, 10.867], [2.161, 7.738, 13.689], [7.7, 6.214, 9.868], [1.852, 3.358, 10.096], [4.13, 4.618, 13.162], [9.875, 2.718, 13.47], [1.38, 2.161, 15.564], [8.912, 1.374, 9.667], [0.58, 1.835, 14.132], [4.376, 4.826, 8.117], [4.181, 3.059, 12.784], [8.524, 5.887, 12.174], [2.595, 2.532, 12.506], [0.933, 4.52, 9.462], [0.984, 4.418, 7.874], [2.986, 0.909, 10.279], [2.527, 1.039, 15.658], [9.368, 2.627, 7.367], [6.622, 10.533, 14.322], [7.318, 6.586, 5.212], [1.026, 5.926, 5.616], [5.529, 4.662, 5.757], [2.089, 9.881, 19.498], [4.732, 6.621, 21.917], [7.219, 1.375, 23.676], [4.732, 10.12, 21.919], [7.556, 3.091, 19.642], [7.261, 6.621, 21.72], [2.014, 6.617, 21.741], [6.03, 4.822, 20.054], [7.218, 4.872, 23.674], [4.419, 1.367, 23.737], [6.147, 1.379, 20.026], [9.659, 8.369, 23.74], [1.973, 4.868, 23.697], [7.219, 8.378, 23.67], [9.988, 3.114, 21.925], [7.434, 3.238, 11.133], [7.61, 10.14, 19.659], [4.911, 8.578, 18.217], [5.677, 6.657, 18.235], [8.52, 4.892, 19.608], [7.321, 7.429, 14.916], [7.261, 10.128, 21.716], [3.27, 6.618, 23.32], [8.566, 8.358, 19.816], [1.845, 6.573, 19.616], [9.617, 4.863, 17.857], [11.106, 1.366, 22.22], [10.1, 1.452, 18.394], [8.512, 10.119, 23.304], [3.146, 8.06, 19.102], [2.015, 10.119, 21.739], [5.137, 4.785, 16.277], [5.012, 8.72, 16.206], [3.27, 3.117, 23.32], [8.484, 6.746, 17.948], [11.103, 4.866, 22.222], [6.036, 8.447, 20.054], [8.511, 6.619, 23.307], [3.27, 10.118, 23.321], [9.988, 10.117, 21.923], [0.771, 8.351, 20.087], [3.808, 10.417, 18.64], [7.263, 3.117, 21.717], [2.055, 3.342, 19.574], [6.286, 3.178, 18.039], [1.164, 1.322, 19.877], [8.511, 3.115, 23.306], [4.419, 8.368, 23.736], [5.85, 4.871, 22.201], [4.916, 4.702, 18.244], [7.302, 6.654, 19.565], [2.016, 3.112, 21.738], [4.734, 3.12, 21.921], [9.914, 8.253, 18.214], [5.121, 1.39, 18.205], [11.178, 3.353, 18.228], [5.849, 8.372, 22.198], [5.851, 1.37, 22.2], [6.364, 10.065, 18.052], [1.974, 8.37, 23.697], [9.657, 4.865, 23.738], [6.798, 4.873, 13.98], [11.104, 8.368, 22.222], [8.822, 4.754, 16.106], [0.862, 4.887, 20.227], [3.765, 2.805, 18.66], [1.975, 1.37, 23.697], [9.661, 1.365, 23.739], [8.773, 2.896, 18.012], [9.989, 6.618, 21.928], [4.418, 4.87, 23.735], [8.738, 1.368, 20.001], [0.973, 9.79, 17.911], [8.959, 6.124, 14.38], [5.335, 6.505, 14.775], [6.611, 3.301, 15.511], [10.688, 1.486, 16.483], [1.931, 4.9, 13.928], [6.391, 5.02, 11.857], [4.446, 3.008, 11.105], [1.843, 3.678, 15.656], [8.941, 10.213, 18.035], [3.127, 5.148, 19.072], [11.06, 6.483, 18.088], [10.232, 4.262, 13.684], [5.045, 2.171, 13.761], [9.082, 10.141, 14.291], [4.379, 0.157, 14.865], [5.41, 1.464, 16.296], [9.738, 8.364, 16.232], [7.576, 9.23, 15.942], [0.524, 9.956, 15.406]]}, "notes_on_the_results": {"known_limit": "Where our DFT code holds a lanthanide's 4f shell in the core, it uses pslibrary's PAW files with an added f projector. That projector was set by agreement with VASP, so a repeat in VASP isn't wholly independent. "}, "run_times": ["melt and quench of 2 cells with the learned potential PET-MAD, 64 runs (164 atoms): 1,963 to 4,196 s each on 4 vCPUs (AMD EPYC, Intel Xeon).", "r²SCAN relaxation in VASP, 128 runs (164 atoms): 984 to 3,728 s each on 16 vCPUs (AMD EPYC, Intel Xeon).", "HSE06 single point in VASP, 4 runs (164 atoms): 1,331 to 1,927 s each on 16 vCPUs (AMD EPYC, Intel Xeon)."]}